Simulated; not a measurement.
{"formula": "NbC", "space_group": "Fm-3m", "property": "dilute substitutional solute", "of": {"solute": "Si"}, "method": {"name": "r²SCAN supercell, relaxed in a fixed cell and corrected for its strain", "program": "dft", "known_error": "In pure non-magnetic metals, plain r²SCAN missed 22 measured heats of solution by 0.13 eV on average and up to 0.5, 32 changes of volume by 0.6 Å³ and up to 3.8, with transition metals' the worst, and 18 bindings with a vacancy by 0.07 eV and up to 0.2, and all three heats at saturation were 0.3 to 0.7 eV too high; no compound was checked."}, "notes": ["One atom of Si took the place of one of Nb or C in a supercell of 54 atoms that repeats every 9.5 Å, and the atoms were relaxed in the fixed cell. Each of two unlike sites was calculated."], "values": {"replaces": "Nb", "heat_of_solution_from_its_element_eV": 2.11, "chemical_potential_of_the_replaced_atom_for_that_heat_from_its_element_eV": -1.29, "heat_of_solution_at_saturation_eV": 2.7, "change_of_volume_Å3_per_solute_atom": -4.4, "strongest_binding_with_a_neighbouring_vacancy_that_is_not_rare_at_that_chemical_potential_eV": -0.1, "that_vacancy_is_of": "C"}, "structure": {"cell": {"a": 4.482}, "sites": [["Nb", "4a", 0, 0, 0], ["C", "4b", 0.5, 0.5, 0.5]], "relaxed_in": "r²SCAN", "starting_structure": "a measured one from the Crystallography Open Database"}, "ground_state": {"method": "r²SCAN", "program": "dft", "energy_above_hull_meV_per_atom": 7, "magnetic_order": "none"}, "notes_on_the_results": {"notes": ["Its heat of solution on Nb is 2.11 eV, counted from Si (space group Fd-3m). That is for the growth of the host that favours the solute most, with a chemical potential, counted from the element at 0 K, of −1.29 eV for Nb, in equilibrium with elemental C and solid Nb₆C₅ (structure by analogy). The heat would be 3.32 eV on C, in the growth that favours each. At saturation the heat on Nb is 2.70 eV, with chemical potentials, counted from the elements at 0 K, of −0.60 eV for Si and −1.29 eV for Nb, in equilibrium with elemental C, solid Nb₆C₅ (structure by analogy) and solid SiC from the Materials Project. That heat depends on how stable solid Nb₆C₅ really is, for which only a predicted structure was used. The higher the heat at saturation, the less dissolves.", "With the Si on Nb, relaxing moves the nearest atoms: 6 C by 0.13 Å inwards. The Si stays on the site, and as nearest neighbours has 6 C at 2.11 Å. By the cell's stress and the host's bulk modulus, each atom of Si would shrink the crystal by 4.4 Å³, or 39% of a mean atom's volume. For the fixed cell's strain, 0.02 eV has been taken off its energy there. This state has no moments, and no run started with one on the solute.", "On C the Si would change the volume by +11.0 Å³, and has 6 Nb at 2.40 Å.", "Its binding energy with a vacancy of C at 2.24 Å is −0.10 eV, so they repel. There the Si, which is on Nb, moves 0.21 Å away from the empty site. With other neighbours it is −0.38 eV for Nb at 3.17 Å. Each is counted from the solute and the vacancy in cells of their own, with every cell corrected for its strain. A lone vacancy takes 0.23 eV on C and 2.91 eV on Nb, in the growth for which the heat of solution is given. A kind that takes over 0.3 eV more than the cheapest is rare, and its binding doesn't count.", "No site between the atoms was calculated. Each cell was relaxed again after the Si, or a lone vacancy's neighbour, had been pushed 0.3 Å off its place, so that no symmetry could hold it. That gained no more than 0.02 eV. A lower form may still have been missed. Zero-point motion and the entropy of vibrations are left out."]}, "run_times": {"this_property": ["Choice of a supercell: 3 s on 16 vCPUs (Intel Xeon).", "r²SCAN single point (2 atoms, 18×18×18 k-mesh): 5 s on 4 vCPUs (AMD EPYC).", "r²SCAN single point, 2 runs (2 atoms, 18×18×18 k-mesh): 5 s each on 4 vCPUs (AMD EPYC).", "r²SCAN single point, 14 runs: from 10 s (53 atoms, 3×3×3 k-mesh, spin-polarised) to 62 s (54 atoms, 6×6×6 k-mesh) on 16 vCPUs (AMD EPYC), summing to 6.2 min.", "r²SCAN relaxation in a fixed cell, 18 runs (3×3×3 k-mesh): from 9 s (54 atoms, 5 steps) to 56 s (54 atoms, 6 steps) on 16 vCPUs (AMD EPYC), summing to 7.0 min.", "Together these used 3.6 vCPU-hours.", "Its runs, timed or not, include those on the perfect crystal, but not any shared ones behind its elements' energies and its competing phases."]}}